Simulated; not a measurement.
{"formula": "SrGe6N8", "space_group": "Imm2", "property": "refractive index and optical absorption", "method": {"name": "r²SCAN by independent particles, moved to HSE06's gap, without excitons, local fields, phonons or spin–orbit coupling", "program": "dft", "known_error": "In our tests on 54 crystals with direct gaps over 1.2 eV, it missed the refractive index measured below the gap by 3% on average, while Abbe numbers were about a quarter too high, and absorption near the edge was often only half the measured."}, "notes": ["Coordinates of k are in the reciprocal axes of the conventional cell.", "The remaining notes are on the crystal's structure and ground state.", "The gap in r²SCAN is typically 20 to 30% too narrow, by our tests."], "values": {"refractive_index_at_long_wavelengths": 2.17, "electronic_permittivity": 4.7, "refractive_index_at_589_nm": 2.23, "refractive_index_at_589_nm_by_polarisation": {"along a": 2.22, "along b": 2.25, "along c": 2.22}, "birefringence_at_long_wavelengths": 0.027, "birefringence_at_589_nm": 0.035, "abbe_number": 27, "onset_of_direct_absorption_at_1_per_μm_eV": 4.56, "onset_above_band_gap_eV": 0.38, "onset_of_direct_absorption_at_10_per_μm_eV": 4.73, "direct_absorption_at_589_nm_per_μm": 0, "efficiency_of_an_ideal_solar_cell_0.5_μm_thick_by_direct_absorption_percent": 0.0}, "structure": {"cell": {"a": 8.277, "b": 9.698, "c": 5.081}, "sites": [["Sr", "2a", 0, 0, 0], ["Ge", "4d", 0, 0.3754, 0.4875], ["Ge", "8e", 0.2054, 0.3406, -0.0003], ["N", "4c", 0.1989, 0, 0.5889], ["N", "4d", 0, 0.3088, 0.1457], ["N", "8e", 0.1871, 0.3096, 0.6407]], "relaxed_in": "r²SCAN", "starting_structure": "a guess, made by putting other elements into another crystal's structure, and relaxing or resizing it with learned potentials"}, "ground_state": {"method": "r²SCAN", "program": "dft", "energy_above_hull_meV_per_atom": 0, "magnetic_order": "none"}, "notes_on_the_results": {"notes": ["Every transition is moved up by 0.81 eV, which makes the least direct gap 4.54 eV, as in HSE06. The band gap in HSE06 is 4.18 eV, and without phonons nothing is absorbed between the two.", "The transition across r²SCAN's least direct gap, at a point near k = (0, 1, 0.24), is weak: its Kane energy 2|p|²/m is 0.23 eV, as a mean over polarisations (0.69 along a, 0.00 along b and 0.00 along c). The first transition at that point whose mean Kane energy is 1 eV or more lies 1.11 eV higher.", "Some polarisation reaches 1 per μm at 4.54 eV, and at 4.73 eV all of them do, a spread of 0.19 eV. By axis, it is first reached at 4.54 eV along a, 4.73 eV along b and 4.60 eV along c.", "Up to 12 eV, the mean ε₂, smoothed, has peaks of 4.8 at 5.8 eV, 5.9 at 6.9 eV and 6.2 at 7.9 eV.", "The onsets share the error of HSE06's gap. In our tests on crystals other than halides to which it gave 4 to 6 eV, HSE06 missed 14 measured band gaps by 0.4 eV on average, nearly always too narrow, and 28 edges of absorption by as much, either way."]}, "run_times": {"this_property": ["HSE06 single point with band energies (15 atoms, 32 k-points, bands at 5 k-points): 32 s on 16 vCPUs (AMD EPYC).", "r²SCAN single point with independent-particle optics, 2 runs (15 atoms, 96 k-points): 22 s (1 k-point for the optics, 32 empty bands) and 8.0 min (50 empty bands) on 4 vCPUs (AMD EPYC).", "Together these used 42 vCPU-minutes."]}}